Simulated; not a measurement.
{"formula": "C8H6N4O8", "space_group": "P2_1/c", "property": "relaxed structure and formation energy", "method": {"name": "r²SCAN+rVV10", "program": "dft", "known_error": "On molecular and organic crystals with hydrogen in our tests, none with a Hubbard U, it put 14 formation energies 0.1 eV per atom below their measured enthalpies, and made volumes 5% too small, on average. Its competing phases and elements may have used any of our builds. Put on one zero, their energies agreed within 0.13 meV per atom in nine of ten, but about one magnetic run in fifty ended in another state."}, "notes": ["The hull is built from a list of measured and predicted phases of these elements, in the same method. Most of those were relaxed by a learned potential and then loosely by DFT, which in a few left the potential's cell as it was.", "The formation energy leaves out zero-point energy, which matters with so much hydrogen.", "The cohesive energy is relative to free atoms, and not to free molecules.", "An organic compound can lie far above the hull and still keep, since its bonds change only over high barriers.", "The groups are judged by their atoms' distances, and leave out bonds to metals.", "A label such as C1 counts that element's sites, in the structure's order.", "The formation energy is relative to graphite, H₂ molecules, O₂ molecules and N₂ molecules.", "Our list of phases has no other structure of this formula, so none was compared.", "In a crystal of molecules, the gap in r²SCAN+rVV10 was typically 35 to 45% narrower than by G₀W₀ in our tests."], "caution": "Some of these results are doubtful; see the notes after them.", "values": {"formation_energy_eV_per_atom": -0.14, "energy_above_hull_meV_per_atom": 668, "cohesive_energy_eV_per_atom": 4.67, "band_gap_eV": 3.79, "gap_is_direct": false, "least_direct_gap_eV": 3.84, "density_g_per_cm3": 1.74, "volume_Å3_per_atom": 10.49, "magnetic_order": "none", "covalent_groups_of_non_metals_per_formula_unit": {"C8H6N4O8": 1}, "dimensions_of_bonding": 0, "is_polar": false, "nearest_neighbours_Å": {"C–H": 1.08, "O–N": 1.2, "C–N": 1.32, "C–O": 1.35}, "neighbours": {"C1": "2 H at 1.09 Å (110° apart), 1 O at 1.45 Å and 1 C at 1.48 Å (O–C–C 113°)", "C2": "1 O at 1.35 Å and 2 C at 1.36 and 1.48 Å", "C3": "1 H at 1.08 Å and 2 C at 1.36 and 1.42 Å (C–C–C 104°)", "C4": "1 N at 1.32 Å and 2 C at 1.42 and 1.45 Å", "H1, H2 and H3": "1 C at 1.08 to 1.09 Å", "O1 and O2": "1 N at 1.38 to 1.42 Å and 1 C at 1.35 to 1.45 Å (N–O–C 109 to 114°)", "O3 and O4": "1 N at 1.20 Å", "N1": "3 O (2 at 1.20 and 1 at 1.42 Å, the nearest two 130° apart)", "N2": "1 C at 1.32 Å and 1 O at 1.38 Å (C–N–O 106°)"}, "lowest_mixture_of_other_formulas": [{"formula": "C3H3O3N3", "space_group": "C2/c", "share_of_atoms": 0.538, "formation_energy_eV_per_atom": -0.711, "structure_is_from": "the Materials Project"}, {"formula": "NH4HCO3", "space_group": "Pccn", "share_of_atoms": 0.192, "formation_energy_eV_per_atom": -0.965, "structure_is_from": "the Materials Project"}, {"formula": "CO2", "space_group": "Pa-3", "share_of_atoms": 0.173, "formation_energy_eV_per_atom": -1.384, "structure_is_from": "the Materials Project"}, {"formula": "C", "share_of_atoms": 0.096}], "energy_above_that_mixture_meV_per_atom": 668}, "structure": {"cell": {"a": 5.778, "b": 5.453, "c": 17.647, "beta": 101.05}, "sites": [["C", "4e", 0.0221, 0.1876, 0.1365], ["C", "4e", 0.1751, 0.1739, 0.5934], ["C", "4e", 0.3533, 0.241, 0.5578], ["C", "4e", 0.4109, 0.0208, 0.5231], ["H", "4e", 0.0447, -0.009, 0.1305], ["H", "4e", 0.1624, 0.7364, 0.3836], ["H", "4e", 0.4251, 0.0774, 0.0559], ["O", "4e", 0.0597, 0.245, 0.7172], ["O", "4e", 0.1285, 0.5675, 0.0821], ["O", "4e", 0.2825, 0.1953, 0.3299], ["O", "4e", 0.3786, 0.0113, 0.2309], ["N", "4e", 0.2601, 0.1421, 0.2629], ["N", "4e", 0.2786, 0.6637, 0.0373]], "relaxed_in": "r²SCAN+rVV10", "before_relaxation": {"source": "a measured one from the Crystallography Open Database", "space_group": "P2_1/c", "cell": {"a": 6.192, "b": 5.53, "c": 17.58, "beta": 101.11}, "sites": [["C", "4e", 0.0505, 0.1973, 0.1374], ["C", "4e", 0.1941, 0.1693, 0.593], ["C", "4e", 0.3603, 0.2337, 0.559], ["C", "4e", 0.4148, 0.0201, 0.523], ["H", "4e", 0.0833, 0.0259, 0.1365], ["H", "4e", 0.1021, 0.7198, 0.3875], ["H", "4e", 0.4256, 0.1148, 0.059], ["O", "4e", 0.0797, 0.223, 0.7169], ["O", "4e", 0.1457, 0.5678, 0.0797], ["O", "4e", 0.2726, 0.2401, 0.3315], ["O", "4e", 0.368, 0.0331, 0.2394], ["N", "4e", 0.2581, 0.1716, 0.2664], ["N", "4e", 0.2898, 0.6608, 0.0345]]}}, "measured": ["Measured at 297 K: a = 6.192 Å, b = 5.530 Å, c = 17.580 Å and β = 101.11° (Sausa et al., Acta Crystallographica E, 2017; COD 2242102). The relaxed volume is 7.6% smaller. In the measured cell, the relaxed fractional coordinates put every atom but H within 0.26 Å of its measured place, and every H within 0.41 Å. A measured place of H is often rough, above all where it was found with X-rays, which hardly see H and put it too near the atom that it is bonded to."], "notes_on_the_results": {"notes": ["DFT reaches this structure both by itself and after a learned potential has taken the relaxation's first steps. No distortion of lower symmetry was looked for, except any that an order of spins or orbitals brings, so the crystal may be unstable against one.", "Its volume ends 8% smaller and its cell's a ends 7% shorter than in the measured structure from which it began. The calculation leaves out thermal and zero-point expansion.", "The strongest bonds, judged by their lengths, form separate C₈H₆O₈N₄ groups, and the shortest contact between those is H–N at 2.41 Å. Between atoms other than H it is O–N at 2.87 Å.", "No moments survive from a start with parallel spins.", "The band gap is indirect, from Γ to a point near k = (0.49, 0.38, −0.08). The least direct gap lies at a point near k = (0.5, 0.31, 0). Here k is in the reciprocal axes of the conventional cell."]}, "run_times": {"relaxation_and_ground_state": ["The learned potential PET-MAD, first guess at the structure, which DFT may not use (52 atoms): 27 s on 4 vCPUs (AMD EPYC).", "r²SCAN+rVV10 single point, 2 runs (52 atoms, 18 k-points, spin-polarised): 6 to 10 s each on 16 vCPUs (AMD EPYC).", "r²SCAN+rVV10 relaxation, 5 runs (52 atoms): from 8 s (18 k-points, 2 steps) to 34 s (18 k-points, 20 steps) on 16 vCPUs, summing to 1.9 min.", "r²SCAN+rVV10 single point with band energies, 2 runs (52 atoms, 18 k-points): 9 s (bands at 36 k-points) and 13 s (bands at 54 k-points) on 16 vCPUs (AMD EPYC).", "Together these used 42 vCPU-minutes."]}}